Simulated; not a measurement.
{"material": "Li2BaSi", "space_group": "Pmmn (59)", "method": "Plane-wave PAW DFT in our DFT code, on a perfect, fully ordered crystal, which may really be disordered, or stable only at another pressure or temperature. The main method, r²SCAN, relaxed it at 0 K within its space group, and searched its primitive cell for a lower electronic or magnetic state. Its Fermi surface is in r²SCAN, PBEsol, LAK (the meta-GGA of Lebeda, Aschebrock and Kümmel), HSE06 and r²SCAN with spin–orbit coupling, all from that structure and any moments, with no further search. Spin–orbit coupling is left out unless it's named. The interpolated bands were cut into sheets at a row of energies, for a thermal mean at 295 K, and Chambers's formula was summed over the electrons' semiclassical orbits on them, without magnetic breakdown. Except in any section on phonons, the scattering isn't calculated. Every state is assumed to have either the same mean free path λ or the same relaxation time, whose size then cancels from the weak-field Hall coefficient.", "definitions": "The Hall tensor R is that of E = (R B) × J, and is negative for electrons. Its mean is a third of its trace. The Hall density is 1/|eR|, from that mean, and counts the carriers only for a single round pocket. ρλ is the resistivity times an equal path, and its mean is that of the mean conductivity. The Hall mobility is the size of the mean R over the mean resistivity, so in an anisotropic metal it mixes directions. It's left out where the anisotropy is extreme, or puts it above the mobility for every choice of axes. The ballistic conductance is per area of the named plane. x lies along a, y in the plane of a and b, and z at right angles to both.", "tests": "Our tests, as shares of a Hall tensor's largest component (or of 0.5e-10 m³/C, if that is more), for assumed scattering: in the main method, finer meshes and sheets moved about 4,000 metals' tensors at 0 K by a median 0.3%, about one in 100 by over 10%, and the worst by 56%. Our own sum over the triangles stands in for the orbits where the usual sheets failed, where ρλ differs over tenfold between directions, or where the tensors at 0 and 295 K lie very far apart. In PBEsol, VASP with BoltzTraP2 repeated 131 cells of up to 8 atoms within a median 2.5% for equal paths and 5% for equal times, though a tenth were over about 20% off, and the worst 73%. The finer settings moved the mean transverse magnetoresistance at 100 T nm by a median 0.3% of itself and up to 20%, where it's over 0.001%. HSE06's k-mesh is twice as coarse as the others', and neither it nor the phonons' meshes were tested.", "lab_check": "Our Hall coefficients missed their lab check, which was fixed beforehand for equal paths. In 15 nonmagnetic compounds at room temperature, two of them silicides and none an aluminide, the main method's differed from the measured ones by a median 59%, with one sign wrong, and 5 of 14 elements' signs were wrong too. For equal times the compounds' differed by 57%, with no sign wrong. With the phonons' own scattering they differed by 39%, with no sign wrong, in the 14 that gave a value. Most of the measurements are of films or were read off figures, and three doubtful ones were left out. Other studies of three of our worst misses, which we looked for only afterwards, differ from those used by up to tenfold and lie nearer to ours, so these figures may overstate our errors up to twofold.", "doubts": ["Some of these results are doubtful; see the notes after them."], "with_the_phonons'_scattering": "Its phonons weren't calculated, so its stability is unchecked too.", "Hall_coefficient_at_295_K_for_assumed_scattering_1e-10_m3_C": {"r²SCAN": {"equal_mean_free_paths": {"field along a": -114.0, "field along b": -131.0, "field along c": 276.0, "mean": 10.5}, "equal_relaxation_times": {"field along a": -114.0, "field along b": -126.0, "field along c": 240.0, "mean": -0.153}}, "PBEsol": {"equal_mean_free_paths": {"field along a": -65.9, "field along b": -53.8, "field along c": 88.4, "mean": -10.4}, "equal_relaxation_times": {"field along a": -55.3, "field along b": -54.5, "field along c": 83.7, "mean": -8.74}}, "LAK": {"equal_mean_free_paths": {"field along a": -263.0, "field along b": -499.0, "field along c": 981.0, "mean": 72.9}, "equal_relaxation_times": {"field along a": -261.0, "field along b": -440.0, "field along c": 858.0, "mean": 52.4}}, "HSE06": {"equal_mean_free_paths": {"field along a": -207.0, "field along b": -307.0, "field along c": 667.0, "mean": 50.9}, "equal_relaxation_times": {"field along a": -219.0, "field along b": -288.0, "field along c": 561.0, "mean": 18.0}}, "r²SCAN with spin–orbit coupling": {"equal_mean_free_paths": {"field along a": -114.0, "field along b": -132.0, "field along c": 282.0, "mean": 12.1}, "equal_relaxation_times": {"field along a": -116.0, "field along b": -127.0, "field along c": 246.0, "mean": 1.3}}}, "its_mean_for_equal_paths": {"sign": "The methods disagree on its sign.", "range_across_methods_1e-10_m3_C": 83.3, "as_percent_of_their_mean_size": 270.0, "equal_times_give_the_opposite_sign_in": ["r²SCAN"]}, "from_that_mean": {"PBEsol": {"sign": "as of electrons", "Hall_density_1e22_per_cm3": 0.599, "Hall_density_per_atom": 0.148, "Hall_mobility_for_each_nm_of_path_cm2_V_s": 0.881}}, "by_band_in_r²SCAN_for_equal_paths": {"about": "The bands near the Fermi level, upwards in energy, but for those with next to no part. Two that a screw axis sticks together on a face of the zone count as one.", "bands": [{"percent_of_the_conductivity": 53.1, "part_of_the_mean_Hall_coefficient_1e-10_m3_C": 125.0}, {"percent_of_the_conductivity": 46.9, "part_of_the_mean_Hall_coefficient_1e-10_m3_C": -115.0}]}, "magnetoresistance": {"about": "The rise of the resistivity in a field, in % and to no finer than 0.001, for equal paths. It depends only on the field times the path. A mean is over fields and currents along x, y and z. These values have no lab check.", "transverse_mean": {"r²SCAN": {"100 T nm": 2.0, "1000 T nm": 93.0}, "PBEsol": {"100 T nm": 1.6, "1000 T nm": 71.0}, "LAK": {"100 T nm": 2.8, "1000 T nm": 140.0}, "HSE06": {"100 T nm": 2.5, "1000 T nm": 130.0}, "r²SCAN with spin–orbit coupling": {"100 T nm": 1.9, "1000 T nm": 94.0}}, "longitudinal_mean": {"r²SCAN": {"100 T nm": 0.27, "1000 T nm": 2.1}, "PBEsol": {"100 T nm": 0.47, "1000 T nm": 6.3}, "LAK": {"100 T nm": 0.078, "1000 T nm": 0.74}, "HSE06": {"100 T nm": 0.13, "1000 T nm": 0.94}, "r²SCAN with spin–orbit coupling": {"100 T nm": 0.2, "1000 T nm": 1.9}}, "in_r²SCAN_at_100_T_nm": {"field along x": {"current along x": 0.31, "current along y": 1.2, "current along z": 1.3}, "field along y": {"current along x": 2.0, "current along y": 0.41, "current along z": 2.9}, "field along z": {"current along x": 2.1, "current along y": 2.5, "current along z": 0.099}}}, "Fermi_surface": {"r²SCAN": {"rho_lambda_1e-16_ohm_m2": {"along a": 146.0, "along b": 298.0, "along c": 264.0, "mean": 214.0}, "mean_speed_1e5_m_s": 2.77, "ballistic_conductance_1e15_S_m2": {"(001)": 0.0266, "(100)": 0.044, "(010)": 0.0254, "(110)": 0.0399, "(101)": 0.0405, "(011)": 0.0309, "(111)": 0.0383}}, "PBEsol": {"rho_lambda_1e-16_ohm_m2": {"along a": 83.3, "along b": 153.0, "along c": 146.0, "mean": 118.0}, "mean_speed_1e5_m_s": 3.53, "ballistic_conductance_1e15_S_m2": {"(001)": 0.0477, "(100)": 0.0769, "(010)": 0.0484, "(110)": 0.0716, "(101)": 0.0719, "(011)": 0.0567, "(111)": 0.0693}}, "LAK": {"rho_lambda_1e-16_ohm_m2": {"along a": 362.0, "along b": 787.0, "along c": 637.0, "mean": 536.0}, "mean_speed_1e5_m_s": 2.13, "ballistic_conductance_1e15_S_m2": {"(001)": 0.011, "(100)": 0.0177, "(010)": 0.00969, "(110)": 0.0159, "(101)": 0.0164, "(011)": 0.0123, "(111)": 0.0153}}, "HSE06": {"rho_lambda_1e-16_ohm_m2": {"along a": 250.0, "along b": 554.0, "along c": 451.0, "mean": 374.0}, "mean_speed_1e5_m_s": 2.5, "ballistic_conductance_1e15_S_m2": {"(001)": 0.0155, "(100)": 0.0254, "(010)": 0.014, "(110)": 0.0228, "(101)": 0.0236, "(011)": 0.0175, "(111)": 0.0221}}, "r²SCAN with spin–orbit coupling": {"rho_lambda_1e-16_ohm_m2": {"along a": 150.0, "along b": 303.0, "along c": 265.0, "mean": 218.0}, "mean_speed_1e5_m_s": 2.73, "ballistic_conductance_1e15_S_m2": {"(001)": 0.0263, "(100)": 0.0429, "(010)": 0.0251, "(110)": 0.039, "(101)": 0.0398, "(011)": 0.0304, "(111)": 0.0376}}}, "at_0_K": {"Hall_coefficient_1e-10_m3_C": {"r²SCAN": {"equal_mean_free_paths": {"field along a": -99.9, "field along b": -111.0, "field along c": 291.0, "mean": 26.9}, "equal_relaxation_times": {"field along a": -114.0, "field along b": -122.0, "field along c": 271.0, "mean": 11.9}}, "PBEsol": {"equal_mean_free_paths": {"field along a": -66.1, "field along b": -54.0, "field along c": 87.6, "mean": -10.9}, "equal_relaxation_times": {"field along a": -55.8, "field along b": -54.3, "field along c": 85.9, "mean": -8.09}}, "LAK": {"equal_mean_free_paths": {"field along a": -242.0, "field along b": -814.0, "field along c": 2330.0, "mean": 425.0}, "equal_relaxation_times": {"field along a": -197.0, "field along b": -860.0, "field along c": 2130.0, "mean": 357.0}}, "HSE06": {"equal_mean_free_paths": {"field along a": -178.0, "field along b": -310.0, "field along c": 853.0, "mean": 122.0}, "equal_relaxation_times": {"field along a": -207.0, "field along b": -356.0, "field along c": 795.0, "mean": 77.1}}, "r²SCAN with spin–orbit coupling": {"equal_mean_free_paths": {"field along a": -100.0, "field along b": -115.0, "field along c": 301.0, "mean": 28.5}, "equal_relaxation_times": {"field along a": -117.0, "field along b": -130.0, "field along c": 278.0, "mean": 10.2}}}, "largest_change_of_a_component_with_finer_meshes_and_sheets_in_r²SCAN": {"equal_mean_free_paths": {"1e-10_m3_C": 0.51, "percent_of_the_largest_component": 0.2}, "equal_relaxation_times": {"1e-10_m3_C": 0.51, "percent_of_the_largest_component": 0.2}}}, "copper_calculated_likewise": {"Hall_coefficient_at_295_K_1e-10_m3_C": {"with_the_phonons'_scattering": {"r²SCAN": -0.399, "PBEsol": -0.389, "RPBE": -0.477}, "equal_mean_free_paths": {"r²SCAN": -0.357, "PBEsol": -0.358, "LAK": -0.35, "HSE06": -0.375}, "equal_relaxation_times": {"r²SCAN": -0.452, "PBEsol": -0.453, "LAK": -0.444, "HSE06": -0.472}}, "transverse_magnetoresistance_at_100_T_nm_percent": {"r²SCAN": 0.027, "PBEsol": 0.027, "LAK": 0.027, "HSE06": 0.028}}, "structure_in_r²SCAN": {"conventional_cell": {"lengths_A": [4.6652, 6.7273, 6.3104], "angles_deg": [90.0, 90.0, 90.0]}, "primitive_vectors_A": [[4.6652, 0.0, 0.0], [0.0, 6.7273, 0.0], [0.0, 0.0, 6.3104]], "fractional_sites": [["Li", 0.0, 0.7999, 0.0886], ["Li", 0.0, 0.2001, 0.0886], ["Li", 0.5, 0.2999, 0.9114], ["Li", 0.5, 0.7001, 0.9114], ["Ba", 0.0, 0.0, 0.5952], ["Ba", 0.5, 0.5, 0.4048], ["Si", 0.0, 0.5, 0.8083], ["Si", 0.5, 0.0, 0.1917]]}, "notes_on_the_results": {"doubts": ["In r²SCAN, LAK, HSE06 and r²SCAN with spin–orbit coupling its Fermi surface is small, so a slight shift of its bands or slight doping could change these values greatly.", "The mean Hall coefficient's sign depends on the scattering: r²SCAN's for equal paths is the opposite of that for equal times, and so may be wrong.", "In r²SCAN its bands' parts of the mean Hall coefficient for equal paths nearly cancel, so unequal scattering could change even its sign.", "In r²SCAN its ρλ differs 2-fold between directions, so a polycrystal's Hall coefficient can lie far from this mean."]}, "run_times": ["r²SCAN relaxation of the crystal, with a search for lower electronic states, in our DFT code (8 atoms): 193 s on 32 vCPUs (Intel Xeon).", "r²SCAN Fermi sheets at 295 K, with their orbits in a magnetic field, in our DFT code (8 atoms): 18 s on 16 vCPUs (AMD EPYC).", "r²SCAN Fermi sheets at 0 K, with their orbits in a magnetic field, in our DFT code, 2 runs (8 atoms): 37 s each on 16 vCPUs (Intel Xeon).", "PBEsol Fermi sheets at 295 K, with their orbits in a magnetic field, in our DFT code (8 atoms): 60 s on 16 vCPUs (Intel Xeon).", "PBEsol Fermi sheets at 0 K, with their orbits in a magnetic field, in our DFT code (8 atoms): 9 s on 16 vCPUs (AMD EPYC).", "LAK Fermi sheets at 295 K, with their orbits in a magnetic field, in our DFT code (8 atoms): 43 s on 16 vCPUs (Intel Xeon).", "LAK Fermi sheets at 0 K, with their orbits in a magnetic field, in our DFT code (8 atoms): 45 s on 16 vCPUs (Intel Xeon).", "HSE06 Fermi sheets at 295 K, with their orbits in a magnetic field, in our DFT code (8 atoms): 39 s on 16 vCPUs (AMD EPYC).", "HSE06 Fermi sheets at 0 K, with their orbits in a magnetic field, in our DFT code (8 atoms): 33 s on 16 vCPUs (AMD EPYC).", "r²SCAN with spin–orbit coupling Fermi sheets at 295 K, with their orbits in a magnetic field, in our DFT code (8 atoms): 65 s on 16 vCPUs (Intel Xeon).", "r²SCAN with spin–orbit coupling Fermi sheets at 0 K, with their orbits in a magnetic field, in our DFT code (8 atoms): 55 s on 16 vCPUs (Intel Xeon)."]}